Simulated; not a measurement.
{"formula": "KInSiF6", "space_group": "P312", "property": "spin–orbit splittings at the band edges", "method": {"name": "r²SCAN with spin–orbit coupling", "program": "dft", "known_error": "In our tests on 11 semiconductors with no atom heavier than tellurium, r²SCAN's split-off energies were typically 5% under the measured ones (in Carrier and Wei, arXiv:cond-mat/0403409), while its gaps are usually too narrow, and its spin splittings have had only one test against measurement (Sakano et al., arXiv:1205.3005)."}, "notes": ["The bands, and so the gap, were made self-consistent with spin–orbit coupling, with no atom moved.", "Coordinates of k are in the reciprocal axes of the conventional cell.", "The remaining notes are on the crystal's structure and ground state.", "The gap of a halide in r²SCAN is typically 25 to 35% too narrow, by our tests."], "structure": {"cell": {"a": 6.036, "c": 4.988}, "sites": [["K", "1a", 0, 0, 0], ["In", "1d", "1/3", "2/3", 0.5], ["Si", "1e", "2/3", "1/3", 0], ["F", "6l", 0.4367, 0.1017, 0.8042]], "relaxed_in": "r²SCAN", "starting_structure": "a calculated one from the Alexandria database"}, "values": {"r²SCAN_gap_without_the_coupling_eV": 4.57, "r²SCAN_gap_with_the_coupling_eV": 4.54, "valence_top_at": "near k = (0.33, 0.33, 0.21)", "conduction_bottom_at": "A", "valence_spin_splitting_meV": 4, "conduction_spin_splitting_meV": 0, "conduction_spin_splitting_coefficient_α_eV_Å": "under 0.05"}, "ground_state": {"method": "r²SCAN", "program": "dft", "energy_above_hull_meV_per_atom": 72, "magnetic_order": "none"}, "notes_on_the_results": {"notes": ["Without the coupling, neither edge is a threefold level that lies clear of the other bands, so no split-off energy is given.", "Spins at the valence edge: the band's two branches lie 3.6 meV apart. The edge is a valley away from the k-points at which time reversal makes them meet, so it has no linear coefficient.", "Spins at the conduction edge: the band's two branches lie within 1 meV of each other. Near A they have no splitting that is linear in k, or one with a coefficient under 0.05 eV Å. The fit gives about 0.007, which is too small to be resolved here."]}, "run_times": {"this_property": ["r²SCAN+SOC single point with band energies (9 atoms, 80 k-points, with a search for the band edges over many further k-points): 25 s on 16 vCPUs (Intel Xeon)."]}}